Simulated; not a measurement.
{"formula": "LaNi2Al2", "space_group": "Fddd", "property": "optical response and colour of a metal", "method": {"name": "r²SCAN", "program": "dft", "known_error": "In our tests on 21 metals, its reflectance near 633 nm missed the measured one by 4 percentage points in the median, but by 19 to 28 in copper, TiN and AuAl₂, and in an earlier test by 38 in VN."}, "notes": ["The spectrum is that of independent particles, without local fields or spin–orbit coupling. The free electrons' damping isn't calculated, but taken as 0.1 eV. The transitions between bands are smeared by 0.1 eV, and their lifetimes, which would smooth peaks and dips, are left out.", "A reflectance is a flat surface's at normal incidence, and the colour is that of its mirror reflection in daylight. They and ε are means over polarisations. The film is free-standing and has that mean ε, and the sunlight is AM1.5G. The sphere is far smaller than the wavelength, and a value for a range is a mean over photon energy.", "r²SCAN misplaces the f levels of La, so the transitions from or to them are unreliable.", "The lowest plasmon is taken as the first energy at which ε₁ rises through zero with an ε₂ under 2, or under 5 if that zero is sharp. The strongest peak of energy loss can lie far higher. Over 8 eV ε₁ often grazes zero, so the plasmon can be many eV wide, and another zero could have counted. Its energy hasn't been tested against measurement."], "values": {"unscreened_plasma_energy_of_free_electrons_eV": 3.23, "least_unscreened_plasma_energy_over_polarisations_eV": 2.9, "polarisation_of_plasmon_and_onset": "along a", "lowest_plasmon_eV": 13.88, "interband_onset_eV": null, "reflectance_percent": {"450 nm": 48, "550 nm": 48, "633 nm": 52, "650 nm": 54}, "permittivity_at_633_nm": {"ε1": -3.3, "ε2": 14}, "interband_ε2": {"0.5 eV": 107, "0.75 eV": 52, "1 eV": 30, "1.25 eV": 22, "1.5 eV": 17, "2 eV": 13, "3 eV": 10, "5 eV": 8.0}, "plasmonic_quality_−ε1/ε2_at_633_nm": 0.25, "colour_CIELAB": {"L*": 75, "a*": 3, "b*": 1, "C*": 3}, "sunlight_absorbed_by_an_opaque_piece_percent": 41, "daylight_through_a_10_nm_film_percent": 33, "width_of_hyperbolic_range_eV": 0.0, "absorption_of_a_small_sphere_in_water_um2_per_um3": {"400 to 700 nm": 21, "700 to 1350 nm": 6.7}, "mean_interband_ε2_from_800_to_2500_nm": 39}, "structure": {"origin_choice": 2, "cell": {"a": 5.222, "b": 10.713, "c": 12.853}, "sites": [["La", "8a", 0.125, 0.125, 0.125], ["Ni", "16g", 0.125, 0.125, 0.5227], ["Al", "16f", 0.125, 0.4345, 0.125]], "relaxed_in": "r²SCAN", "starting_structure": "a calculated one from the Alexandria database"}, "ground_state": {"method": "r²SCAN", "program": "dft", "energy_above_hull_meV_per_atom": 76, "magnetic_order": "none"}, "notes_on_the_results": {"notes": ["The free electrons' plasma energy is 3.23 eV (3.7 along a, 2.9 along b and 3.1 along c). The plasmon is given for light polarised along a, where the crystal conducts best. That polarisation's ε₁ first rises through zero at 3.67 eV, but with an ε₂ of 9.4 that is too damped to count as a plasmon. The lowest zero that is sharp, or has little loss, is the plasmon at 13.88 eV.", "Up to 8 eV, the mean ε₂ of the transitions between bands has a local peak of 11 at 4.2 eV. For light polarised along a, the ε₂ of the transitions between bands is already over 1 at 0.3 eV, the lowest energy that is looked at, so no onset is given. A clear window, in which it stays under 1 just above the plasmon, is looked for only where the plasmon lies under 5 eV.", "At 633 nm, by axis, ε is −7.7 + 16i along a, 0.01 + 14i along b and −2.2 + 10i along c. Depending on the polarisation, it reflects 61% along a, 48% along b and 48% along c, a contrast of 14 points by the unrounded values.", "The absorption of a small sphere of it in water has no strong, clear peak between 0.5 and 5 eV, but rises to 63 μm² per μm³ by 5 eV. The sphere's plasmon needs ε₁ near −3.5 and a small ε₂.", "From 1.96 eV to 2.63 eV, ε₁ is negative for one polarisation and positive for another, and that is the widest of several such stretches. But to count as hyperbolic it has to be larger in size than ε₂ in both, and no such range is 0.05 eV wide. Within that stretch it comes nearest at 2.36 eV, where ε is −2.4 + 12i along a, 0.26 + 14i along b and 1.2 + 12i along c."]}, "run_times": {"this_property": ["r²SCAN single point with independent-particle optics (10 atoms, 320 k-points, 80-point k-mesh for the optics, 153 bands, k·p interpolation between the k-points): 3.5 min on 4 vCPUs (Intel Xeon)."]}}